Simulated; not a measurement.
{"series": "Core levels after a step on bare wurtzite ZnO(10-10): MMe₃ dissociates at its bond to Me", "what_changes": "the central atom M", "about": "These values are gathered from the members' own records, and the series may have further members that aren't given here. A pair of members is compared in the methods that have both. The methods disagree on it if two put it in opposite orders, each by more than any stated margin, and it's otherwise too close to tell if one is within that margin. Signs are counted likewise. A percentage is null where the mean size is within the margin. Agreement between methods doesn't show that they're right.", "quantities": [{"quantity": "C 1s binding energy from the clean face's vacuum level, in eV", "methods_and_checks": ["Plane-wave PAW DFT in VASP 6.6.1, as the difference of total energies with and without a core hole, corrected on a surface for the hole's periodic images. Each functional takes the same structure, which r²SCAN+rVV10 in our DFT code relaxed, mostly from a learned potential's proposal. Each element's binding energies are tied to one measured line, so the functionals' agreement on their size shows little, and it's their changes between members that test them. The runs have a frozen core, and on our test molecules r²SCAN's 2p shifts of Al, Si, P and S were on average 6 to 7% larger than all-electron PySCF's, by up to 0.6 eV, and some metals' were off by as large a share or more. A small shift whose initial- and final-state parts nearly cancel can be off by a larger one. A member with unlike atoms of an element gives the sort that its note names. Unless the quantity names an element, that atom can be of another element from one member to the next, as the one that binds comes first. Outside metals each face has its own zero, its vacuum level, so a change of binding energy between faces includes that of their potentials, and spectra wouldn't show it as it stands. Members can differ in their site and coverage, and their own records have the known errors."], "members": [{"member": "Al (monomer)", "note": "1s of C in CH3, bonded to 3 H, and to Zn of the surface; its sort is unchecked against measurements", "r²SCAN": 287.87, "HSE06": 287.82, "PBEsol": 288.03}, {"member": "Ga", "note": "1s of C in CH3, bonded to 3 H, and to Zn of the surface; its sort is unchecked against measurements", "r²SCAN": 287.73, "HSE06": 287.67, "PBEsol": 287.89}, {"member": "In", "note": "1s of C in CH3, bonded to 3 H, and to Zn of the surface; its sort is unchecked against measurements", "r²SCAN": 287.86, "HSE06": 287.81, "PBEsol": 288.0}], "agreement": {"margin": 0.1, "all methods": {"on_each_member's_sign": {"agree": 3, "disagree": 0}, "on_each_pair's_order": {"agree": 2, "disagree": 0, "too_close_to_tell": 1}}, "HSE06 against r²SCAN": {"on_each_member's_sign": {"agree": 3, "disagree": 0}, "on_each_pair's_order": {"agree": 2, "disagree": 0, "too_close_to_tell": 1}, "mean_difference": -0.0533, "mean_absolute_difference_as_percent_of_the_mean_size": 0.0, "mean_absolute_difference_in_changes_between_members_as_percent_of_their_mean_size": null}, "PBEsol against r²SCAN": {"on_each_member's_sign": {"agree": 3, "disagree": 0}, "on_each_pair's_order": {"agree": 2, "disagree": 0, "too_close_to_tell": 1}, "mean_difference": 0.153, "mean_absolute_difference_as_percent_of_the_mean_size": 0.1, "mean_absolute_difference_in_changes_between_members_as_percent_of_their_mean_size": null}}}, {"quantity": "shift from the substrate's own line, of a surface atom that the species has changed, in eV", "methods_and_checks": ["Plane-wave PAW DFT in VASP 6.6.1, as the difference of total energies with and without a core hole, corrected on a surface for the hole's periodic images. Each functional takes the same structure, which r²SCAN+rVV10 in our DFT code relaxed, mostly from a learned potential's proposal. Each element's binding energies are tied to one measured line, so the functionals' agreement on their size shows little, and it's their changes between members that test them. The runs have a frozen core, and on our test molecules r²SCAN's 2p shifts of Al, Si, P and S were on average 6 to 7% larger than all-electron PySCF's, by up to 0.6 eV, and some metals' were off by as large a share or more. A small shift whose initial- and final-state parts nearly cancel can be off by a larger one. A member with unlike atoms of an element gives the sort that its note names. Unless the quantity names an element, that atom can be of another element from one member to the next, as the one that binds comes first. Outside metals each face has its own zero, its vacuum level, so a change of binding energy between faces includes that of their potentials, and spectra wouldn't show it as it stands. Members can differ in their site and coverage, and their own records have the known errors."], "members": [{"member": "Al (monomer)", "note": "2p3/2 of surface Zn bonded to 3 O, and to C of the species; the mean of 1 at -0.10 and 1 at 0.85 in r²SCAN; its sort is unchecked against measurements", "r²SCAN": 0.38, "HSE06": 0.33, "PBEsol": 0.38}, {"member": "Ga", "note": "2p3/2 of surface Zn bonded to 3 O, and to C of the species; its sort is unchecked against measurements", "r²SCAN": -0.24, "HSE06": -0.33, "PBEsol": -0.19}, {"member": "In", "note": "2p3/2 of surface Zn bonded to 3 O, and to C of the species; its sort is unchecked against measurements", "r²SCAN": -0.27, "HSE06": -0.36, "PBEsol": -0.22}], "agreement": {"margin": 0.1, "all methods": {"on_each_member's_sign": {"agree": 3, "disagree": 0}, "on_each_pair's_order": {"agree": 2, "disagree": 0, "too_close_to_tell": 1}}, "HSE06 against r²SCAN": {"on_each_member's_sign": {"agree": 3, "disagree": 0}, "on_each_pair's_order": {"agree": 2, "disagree": 0, "too_close_to_tell": 1}, "mean_difference": -0.0767, "mean_absolute_difference_as_percent_of_the_mean_size": 25.8, "mean_absolute_difference_in_changes_between_members_as_percent_of_their_mean_size": 6.2}, "PBEsol against r²SCAN": {"on_each_member's_sign": {"agree": 3, "disagree": 0}, "on_each_pair's_order": {"agree": 2, "disagree": 0, "too_close_to_tell": 1}, "mean_difference": 0.0333, "mean_absolute_difference_as_percent_of_the_mean_size": 11.2, "mean_absolute_difference_in_changes_between_members_as_percent_of_their_mean_size": 7.7}}}]}